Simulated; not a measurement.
{"formula": "Na2CoGa2O6", "space_group": "C2/m", "property": "magnetocrystalline anisotropy and orbital moments", "method": {"name": "r²SCAN with spin–orbit coupling, by second variation with a local stand-in for r²SCAN's exchange–correlation kernel in the spins' response", "program": "dft", "known_error": "Our tests hardly cover such a crystal, and so don't give its error."}, "notes": ["These values belong to the calculated collinear order, which may well not be the real one, and another order would have others.", "In the calculated order, spins are opposed in all of the Co–Co pairs at 5.02 Å and in none at 5.06 Å. The real crystal's pattern can be another.", "Spin–orbit coupling is added to the collinear state by second variation. In r²SCAN the spin moments within atomic spheres are Co ±0.90 μB. This calculation leaves out the U, so its moments and gap differ from the ground state's. Without spin–orbit coupling, and on a rough k-mesh, the gap is about 1.0 eV.", "Orbital moments are means over a site's atoms, within atomic spheres, in second variation, and positive where parallel to the atom's spin.", "The finest k-mesh has 600 points, with 135 empty bands and a smearing of 0.05 eV.", "The anisotropy is for 0 K, and includes the dipolar energy. We haven't tested the orbital moments against measurements.", "The remaining notes are on the crystal's structure and ground state.", "In our tests on oxides, the gap in r²SCAN with a U missed measured ones by 0.5 eV on average, and was about as often too wide as too narrow.", "r²SCAN+U can choose the wrong magnetic order, or give one to a crystal that really has none."], "caution": "Some of these results are doubtful; see the notes after them.", "structure": {"cell": {"a": 5.058, "b": 8.682, "c": 5.663, "beta": 107.09}, "sites": [["Na", "4g", 0, 0.1666, 0], ["Co", "2c", 0, 0, 0.5], ["Ga", "4h", 0, 0.3348, 0.5], ["O", "4i", 0.2555, 0, 0.3147], ["O", "8j", 0.2195, 0.1616, 0.6871]], "relaxed_in": "r²SCAN+U (U = 2.3 eV on Co)", "starting_structure": "a calculated one from the Alexandria database"}, "values": {"anisotropy_constant_MJ_per_m3": 0.044, "anisotropy_energy_meV_per_magnetic_atom": 0.033, "easy_axis": "[0.17 0 1]", "hard_axis": "b", "direction_is_clear_of_the_known_error": false, "orbital_moments_μB": {"spins along [0.17 0 1]": {"Co": 0.014}, "spins along [1 0 0.13]": {"Co": 0.05}}}, "ground_state": {"method": "r²SCAN+U", "program": "dft", "energy_above_hull_meV_per_atom": 31, "magnetic_order": "antiferromagnetic"}, "notes_on_the_results": {"notes": ["These values may be far off, even in sign, since it is an insulator whose Co has 3 of one spin's d orbitals, and 2 of the other's, over 80% full.", "The easiest direction comes out as [0.17 0 1]. Spins along [1 0 0.13] cost 0.0328 meV per magnetic atom more, and along b, the hardest, 0.1025. The barrier between the first two is K = 0.044 MJ/m³. K is less than semilocal functionals usually miss by in an insulator, so which direction is easier isn't settled.", "In meV per magnetic atom, the energy along [1 0 0.13] less that along [0.17 0 1] is made of +0.0336 from spin–orbit coupling in second variation and −0.0008 from the dipolar fields of every atom's moment, an anion's too (without a sample's shape). Half the change in each element's spin–orbit energy is Na −0.0001, Co +0.0066, Ga −0.0039, O +0.0188. That splits what two elements cause together equally between them, and would add up to the first part if second order were exact. Here the shares add up to +0.0213, which is far from it, so they are at best a rough guide to which element causes the anisotropy.", "The DFT code's own check of how the spins respond is poor here, so second variation may be far off a self-consistent result."]}, "run_times": {"this_property": ["r²SCAN single point with force-theorem magnetic anisotropy, 3 runs (22 atoms, spin-polarised): from 34 s (45 k-points) to 3.8 min (75 k-points, 600-point k-mesh for the non-self-consistent bands) on 16 vCPUs (Intel Xeon), summing to 5.2 min.", "pymatgen, Ewald sums of magnetic dipoles: 1 s on 4 vCPUs (Intel Xeon).", "Together these used 84 vCPU-minutes."]}}